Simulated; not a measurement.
{"material": "amorphous SiO₂/largely crystalline HfO₂ with an oxide layer of 50% C and 50% Ca", "family": "dipole layers between amorphous silica and largely crystalline hafnia", "design": {"dopant": "C", "codopant": "Ca", "share": 50}, "added_cations_1e14_per_cm2": {"C": 3.63, "Ca": 3.63}, "method": "Learned potentials made this structure. NEP89 quenched the two films, and PET-MAD relaxed them, and then, with every mass set to 25 u, melted the middle of the stack at 5000 K, held it at 3200 K for 4.5 ps, cooled it to 1400 K in 9 ps and then to 100 K, and relaxed it. r²SCAN at 500 eV (PAW, Γ point, dipole correction) then relaxed it for up to 12 steps, towards 0.12 eV/Å. Atoms tagged 0 stayed where the potentials put them, and those tagged 2 moved as one body. The undoped stacks' and crystalline oxides' values were calculated beforehand in the DFT code, with the same PAW files. A threshold shift is the vacuum step of a blank, which is the same stack with a layer of HfO₂, less this stack's. In trials with C alone, no chain of bonds joined the silica to the hafnia in 12 of 16 cells. The shift of such a cell is that of two separate faces with the oxide between them, and not of a bonded gate stack. About half of the carbon was free CO₂.", "check_against_measurements": "This method missed its check: for six elements, differences between mean shifts were 0.32 V off, where 0.25 was allowed and predicting no change gives 0.44. That supports a large change's direction, and not its size. The other quantities are unchecked. No measured shift was compared for C. No measured shift was compared for Ca.", "limits": "There is no silicon channel, gate metal or fixed charge, and the layer was put at the interface by hand. The potentials have no explicit long-range electrostatics. PET-MAD's energies favour large dipoles more than r²SCAN's do, so it probably exaggerates differences between layers. The slab's free faces can set its gap. The melt's height is fixed by an assumed volume for each oxide, which the added thickness mostly repeats.", "note": "This is one small glass. Its step scatters from glass to glass by 0.6 to 1.2 V, depending on the layer, so only the mean of many is a prediction. A state's shares are as the DFT code divides it among the atoms, and another division would give other shares.", "zero_of_the_shifts": "The blank only adds HfO₂ to HfO₂, which should shift nothing, yet its vacuum step lies 0.26 ± 0.05 V from that of the stack with no layer, for an unknown cause. So the zero of these shifts is unsure by about that much, and those from the blank were mostly more negative than the measured ones.", "threshold_shift_of_all_cells_V": {"mean": -0.777, "standard_error": 0.092, "cells": 124, "mean_from_the_stack_with_no_layer": -0.517}, "r2SCAN": {"vacuum_step_hafnia_less_silica_eV": 1.072, "slab_gap_eV": 2.99, "highest_filled_state_shares": {"O": 0.94, "Si": 0.0, "Hf": 0.04, "Ca": 0.01, "C": 0.0}, "lowest_empty_state_shares": {"O": 0.69, "Si": 0.28, "Hf": 0.0, "Ca": 0.03, "C": 0.0}, "threshold_shift_V": -1.988, "largest_force_left_eV_per_angstrom": 2.893, "dopants": {"C": {"effective_coordination_number": 2.21, "oxygen_bond_angstrom": 1.187, "share_of_its_oxygens_on_Si": 0.11, "share_of_its_oxygens_on_Hf": 0.11}, "Ca": {"effective_coordination_number": 4.91, "oxygen_bond_angstrom": 2.311, "share_of_its_oxygens_on_Si": 0.42, "share_of_its_oxygens_on_Hf": 0.42}}, "Si_O_Si_bridges": 45, "oxygens_on_one_Si": 6, "O_O_bonds": 0}, "structure_from_the_learned_potentials": {"cell_angstrom": [10.5, 10.5, 30.0], "elements": "O O O O O O O O O O Si O O Si O Si O Si Si Si O O Si O Si Si O O O O O O O O O Si Si Si Si O O O O Si Si Si Si O O O O O O Si O Si Si Si O Si Si O O O Si O O O O O O O O O Hf O O Hf O O O O Hf Hf O Hf Hf O O O O O O O Hf Hf Hf O O O Hf O O O O Hf O O O O O Hf Hf O O O O Hf O O O Hf Hf O O Hf Hf O O O Hf O Hf O O Hf Hf O Hf O Hf O O O O Ca O C O Ca C O O C O O O O Ca O C Ca O O", "tags": "11111101011001100110110011000111111010000000110010101101010001010100000021221212222211112112111112211221111222121222221121212211222221111121221111111111111111111111", "positions_angstrom": [[1.917, 5.585, 10.751], [4.284, 4.675, 13.037], [9.075, 3.482, 13.48], [1.047, 0.516, 10.388], [9.582, 5.02, 11.348], [0.313, 7.467, 12.04], [4.453, 9.65, 6.99], [5.682, 6.912, 13.253], [8.537, 1.467, 6.541], [8.494, 7.22, 10.576], [4.74, 3.54, 14.187], [7.376, 3.233, 5.228], [0.946, 4.693, 7.23], [3.984, 1.707, 12.211], [6.316, 0.216, 10.849], [6.876, 3.673, 9.152], [5.668, 2.308, 6.753], [5.425, 9.726, 11.766], [1.262, 2.107, 10.576], [7.638, 4.477, 6.269], [7.408, 4.748, 10.199], [7.029, 2.129, 9.565], [7.037, 1.801, 6.014], [3.736, 7.984, 9.049], [1.469, 6.242, 12.117], [10.267, 10.208, 9.808], [4.227, 7.091, 6.642], [0.634, 2.072, 6.822], [2.06, 8.692, 7.123], [9.43, 9.61, 11.089], [5.166, 2.511, 11.498], [2.883, 6.881, 12.822], [6.174, 9.426, 13.159], [0.867, 5.021, 13.101], [0.158, 2.764, 11.529], [10.15, 5.696, 7.254], [9.332, 8.064, 11.702], [1.544, 3.213, 7.559], [5.978, 0.838, 9.4], [6.539, 0.26, 5.636], [0.088, 8.867, 8.956], [5.784, 6.479, 8.619], [7.687, 3.846, 7.767], [4.573, 2.698, 7.879], [4.36, 6.226, 12.619], [4.942, 7.244, 9.836], [0.469, 8.68, 7.374], [9.09, 5.178, 6.129], [4.661, 6.101, 10.959], [5.279, 3.87, 8.794], [5.447, 8.415, 10.826], [10.352, 9.984, 6.598], [2.664, 2.226, 11.371], [6.83, 8.01, 13.638], [9.738, 0.863, 8.728], [10.186, 4.041, 12.502], [5.798, 6.813, 7.011], [8.78, 5.688, 10.173], [4.536, 1.378, 8.835], [9.944, 0.983, 7.128], [3.575, 8.362, 7.46], [8.328, 7.986, 13.004], [6.461, 5.6, 6.182], [3.868, 2.198, 13.75], [6.073, 9.755, 6.853], [4.069, 0.06, 12.075], [9.519, 5.755, 8.747], [6.605, 8.215, 6.701], [3.15, 3.108, 7.218], [6.627, 10.364, 8.269], [1.504, 2.949, 9.147], [10.481, 7.232, 6.857], [4.694, 1.374, 22.954], [7.908, 7.642, 19.72], [1.192, 8.096, 24.344], [1.189, 9.35, 22.761], [9.902, 0.118, 21.154], [6.44, 5.511, 23.244], [6.457, 2.662, 20.743], [1.194, 6.624, 22.956], [6.44, 4.136, 24.714], [8.188, 9.352, 22.761], [9.941, 5.513, 23.244], [4.693, 2.844, 24.346], [5.085, 7.446, 19.887], [1.278, 4.065, 20.516], [9.87, 1.439, 19.544], [10.204, 8.197, 20.461], [8.191, 6.627, 22.954], [6.483, 5.255, 21.077], [6.622, 7.029, 17.231], [1.194, 4.098, 22.764], [8.291, 2.53, 18.975], [6.472, 10.242, 21.09], [2.572, 1.617, 19.161], [1.308, 9.408, 20.624], [4.395, 3.209, 17.444], [2.943, 1.696, 24.772], [2.941, 4.137, 24.722], [1.053, 0.175, 19.098], [8.11, 3.802, 20.625], [9.936, 1.698, 24.771], [2.943, 6.948, 24.772], [3.086, 1.772, 17.266], [8.274, 0.045, 19.073], [6.478, 6.252, 19.249], [6.942, 8.01, 15.274], [6.441, 9.388, 24.719], [8.192, 1.379, 22.945], [4.691, 6.626, 22.952], [3.003, 0.09, 21.04], [9.939, 0.262, 23.245], [4.502, 3.756, 20.608], [6.44, 6.945, 24.771], [9.941, 6.947, 24.77], [4.697, 9.351, 22.759], [4.688, 4.099, 22.763], [2.941, 0.262, 23.244], [2.707, 8.309, 19.894], [2.716, 2.692, 21.005], [1.19, 1.374, 22.961], [4.586, 9.292, 20.423], [4.693, 8.095, 24.344], [9.888, 5.324, 21.175], [2.942, 9.389, 24.713], [8.191, 2.846, 24.34], [6.489, 1.313, 19.082], [6.222, 2.31, 17.289], [8.191, 4.104, 22.758], [6.446, 1.695, 24.768], [8.19, 8.096, 24.345], [9.94, 4.139, 24.715], [6.444, 0.259, 23.243], [2.986, 5.28, 21.114], [3.005, 3.924, 18.907], [9.734, 6.454, 19.631], [8.282, 9.34, 20.636], [7.487, 5.85, 15.542], [1.191, 2.847, 24.348], [5.238, 4.753, 18.745], [2.942, 5.509, 23.248], [9.936, 9.389, 24.716], [0.926, 5.667, 19.084], [8.215, 0.66, 14.278], [4.599, 2.102, 19.373], [7.691, 3.599, 15.821], [10.148, 4.094, 16.45], [1.463, 10.393, 14.76], [5.192, 10.205, 18.848], [3.565, 4.171, 10.553], [0.677, 4.638, 16.422], [9.908, 2.831, 20.989], [6.308, 3.215, 14.107], [8.781, 0.275, 15.22], [0.844, 2.699, 18.964], [1.104, 0.856, 14.215], [1.685, 5.193, 16.37], [8.282, 5.16, 19.028], [7.352, 2.414, 12.387], [4.378, 4.09, 15.641], [7.021, 6.885, 16.053], [3.124, 6.295, 19.058], [9.342, 10.422, 16.162], [1.775, 9.41, 15.283]]}, "structure_after_r2SCAN": {"cell_angstrom": [10.5, 10.5, 30.0], "elements": "O O O O O O O O O O Si O O Si O Si O Si Si Si O O Si O Si Si O O O O O O O O O Si Si Si Si O O O O Si Si Si Si O O O O O O Si O Si Si Si O Si Si O O O Si O O O O O O O O O Hf O O Hf O O O O Hf Hf O Hf Hf O O O O O O O Hf Hf Hf O O O Hf O O O O Hf O O O O O Hf Hf O O O O Hf O O O Hf Hf O O Hf Hf O O O Hf O Hf O O Hf Hf O Hf O Hf O O O O Ca O C O Ca C O O C O O O O Ca O C Ca O O", "tags": "11111101011001100110110011000111111010000000110010101101010001010100000021221212222211112112111112211221111222121222221121212211222221111121221111111111111111111111", "positions_angstrom": [[1.99, 5.746, 10.625], [4.129, 4.744, 13.005], [9.185, 3.623, 13.417], [1.041, 0.506, 10.39], [9.69, 5.024, 11.239], [0.303, 7.522, 11.984], [4.453, 9.65, 6.99], [5.695, 6.897, 13.246], [8.537, 1.467, 6.541], [8.46, 7.215, 10.592], [4.371, 3.686, 14.307], [7.376, 3.233, 5.228], [0.946, 4.693, 7.23], [4.021, 1.744, 12.252], [6.294, 0.201, 10.819], [6.876, 3.673, 9.152], [5.668, 2.308, 6.753], [5.422, 9.754, 11.771], [1.33, 2.086, 10.57], [7.638, 4.477, 6.269], [7.414, 4.767, 10.179], [7.012, 2.122, 9.501], [7.037, 1.801, 6.014], [3.736, 7.984, 9.049], [1.511, 6.353, 12.009], [10.253, 10.208, 9.814], [4.227, 7.091, 6.642], [0.634, 2.072, 6.822], [2.06, 8.692, 7.123], [9.387, 9.618, 11.069], [5.255, 2.553, 11.645], [2.905, 7.04, 12.712], [6.19, 9.434, 13.138], [0.994, 5.1, 12.963], [0.316, 2.797, 11.555], [10.15, 5.696, 7.254], [9.302, 8.082, 11.702], [1.544, 3.213, 7.559], [5.978, 0.838, 9.4], [6.539, 0.26, 5.636], [0.088, 8.867, 8.956], [5.784, 6.479, 8.619], [7.687, 3.846, 7.767], [4.573, 2.698, 7.879], [4.344, 6.286, 12.597], [4.945, 7.253, 9.841], [0.469, 8.68, 7.374], [9.09, 5.178, 6.129], [4.715, 6.098, 10.954], [5.279, 3.87, 8.794], [5.4, 8.43, 10.843], [10.352, 9.984, 6.598], [2.788, 2.187, 11.243], [6.812, 8.026, 13.649], [9.738, 0.863, 8.728], [10.297, 4.106, 12.434], [5.798, 6.813, 7.011], [8.783, 5.695, 10.168], [4.536, 1.378, 8.835], [9.944, 0.983, 7.128], [3.575, 8.362, 7.46], [8.321, 7.99, 13.02], [6.461, 5.6, 6.182], [3.7, 2.269, 13.745], [6.073, 9.755, 6.853], [4.093, 0.101, 12.128], [9.519, 5.755, 8.747], [6.605, 8.215, 6.701], [3.15, 3.108, 7.218], [6.627, 10.364, 8.269], [1.504, 2.949, 9.147], [10.481, 7.232, 6.857], [3.634, 1.674, 22.807], [6.877, 7.912, 19.483], [0.132, 8.395, 24.197], [0.129, 9.649, 22.614], [8.837, 0.375, 21.004], [5.381, 5.81, 23.097], [5.42, 2.928, 20.649], [0.134, 6.923, 22.809], [5.38, 4.436, 24.567], [7.128, 9.651, 22.614], [8.882, 5.812, 23.097], [3.634, 3.143, 24.199], [4.003, 7.711, 19.636], [0.245, 4.354, 20.375], [8.819, 1.701, 19.412], [9.127, 8.426, 20.358], [7.131, 6.926, 22.807], [5.446, 5.565, 20.911], [5.749, 7.158, 17.008], [0.135, 4.397, 22.617], [7.224, 2.796, 18.819], [5.407, 10.497, 20.92], [1.526, 1.805, 19.118], [0.21, 9.649, 20.513], [3.311, 3.4, 17.356], [1.884, 1.996, 24.624], [1.881, 4.436, 24.575], [-0.028, 0.397, 18.969], [7.055, 4.075, 20.516], [8.877, 1.997, 24.624], [1.884, 7.247, 24.625], [1.985, 1.972, 17.199], [7.215, 0.3, 18.953], [5.43, 6.536, 19.087], [6.816, 8.085, 15.271], [5.381, 9.687, 24.572], [7.132, 1.679, 22.798], [3.632, 6.925, 22.805], [1.914, 0.361, 20.895], [8.879, 0.561, 23.098], [3.462, 4.062, 20.476], [5.38, 7.244, 24.624], [8.882, 7.247, 24.623], [3.638, 9.65, 22.612], [3.629, 4.398, 22.616], [1.881, 0.561, 23.097], [1.628, 8.53, 19.863], [1.665, 2.996, 20.88], [0.131, 1.674, 22.814], [3.483, 9.507, 20.345], [3.633, 8.395, 24.197], [8.828, 5.601, 20.995], [1.882, 9.688, 24.566], [7.132, 3.145, 24.193], [5.367, 1.478, 19.076], [5.077, 2.397, 17.296], [7.132, 4.403, 22.611], [5.386, 1.994, 24.622], [7.131, 8.395, 24.198], [8.88, 4.438, 24.568], [5.384, 0.558, 23.096], [1.934, 5.582, 20.954], [2.015, 4.274, 18.764], [8.696, 6.716, 19.438], [7.24, 9.575, 20.494], [7.312, 5.967, 15.857], [0.132, 3.146, 24.201], [4.36, 4.933, 18.531], [1.883, 5.808, 23.102], [8.877, 9.688, 24.569], [-0.131, 5.934, 18.874], [8.029, 0.894, 14.39], [3.516, 2.384, 19.318], [6.681, 3.912, 16.904], [8.912, 3.07, 16.31], [1.498, 10.454, 15.345], [3.976, 10.475, 18.777], [3.569, 4.215, 10.587], [-0.592, 3.669, 16.141], [8.827, 3.084, 20.852], [5.941, 3.534, 14.545], [8.554, 0.397, 15.305], [-0.159, 2.945, 18.879], [1.043, 0.753, 14.672], [0.373, 4.269, 15.977], [7.242, 5.378, 18.832], [7.221, 2.802, 12.981], [3.581, 4.285, 15.553], [6.621, 6.992, 16.081], [2.044, 6.598, 18.873], [9.069, 10.395, 16.205], [1.932, 9.608, 15.968]]}, "run_times": ["melt and quench of 2 cells with the learned potential PET-MAD, 64 runs (164 atoms): 2,156 to 4,932 s each on 4 vCPUs (AMD EPYC, Intel Xeon).", "r²SCAN relaxation, 125 runs (164 atoms): 141 to 1,114 s each on 16 vCPUs (AMD EPYC, Intel Xeon).", "HSE06 single point, 4 runs (164 atoms): 451 to 696 s each on 16 vCPUs (AMD EPYC)."]}